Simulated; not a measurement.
{"formula": "GaIrS3", "space_group": "P2_1/m", "property": "electric field gradients and quadrupole couplings", "method": {"name": "r²SCAN+rVV10", "program": "dft", "known_error": "These runs use's own PAW data, which differ from the ground state's."}, "notes": ["The gradients are for atoms at rest. Vzz is the tensor's principal value of largest size. A coupling is the size of eQVzz/h, for the isotope's tabulated quadrupole moment Q (Stone, IAEA, INDC(NDS)-0833, 2021). A site's number counts its element's sites in the structure's order.", "Spin–orbit coupling is left out, which can move the gradients at and beside Ir. In our tests it moved some heavy elements' by next to nothing, and Bi's in Bi₂Se₃ by over half.", "The remaining notes are on the crystal's structure and ground state.", "The gap in r²SCAN+rVV10 is typically 20 to 30% too narrow, by our tests."], "caution": "Some of these results are doubtful; see the notes after them.", "structure": {"cell": {"a": 6.079, "b": 3.608, "c": 9.215, "beta": 97.86}, "sites": [["Ga", "2e", 0.0214, 0.25, 0.2552], ["Ir", "2e", 0.4586, 0.25, 0.8302], ["S", "2e", 0.146, 0.25, 0.6498], ["S", "2e", 0.3902, 0.25, 0.2928], ["S", "2e", 0.7091, 0.25, 0.0559]], "relaxed_in": "r²SCAN+rVV10", "starting_structure": "a calculated one from the Alexandria database"}, "values": {"sites": {"Ga": {"Vzz_1e21_V_per_m2": 11.1, "asymmetry": 0.68, "isotope": "69Ga", "quadrupole_coupling_size_MHz": 45.8, "highest_NQR_line_MHz": 24.6}, "Ir": {"Vzz_1e21_V_per_m2": 11.1, "asymmetry": 0.95, "Vzz_axis": "at 24° to its shortest bond (to S)", "isotope": "191Ir", "quadrupole_coupling_size_MHz": 218, "highest_NQR_line_MHz": 125}, "S1": {"Vzz_1e21_V_per_m2": -6.26, "asymmetry": 0.43, "isotope": "33S", "quadrupole_coupling_size_MHz": 10.5, "highest_NQR_line_MHz": 5.41}, "S2": {"Vzz_1e21_V_per_m2": -9.36, "asymmetry": 0.57, "isotope": "33S", "quadrupole_coupling_size_MHz": 15.7, "highest_NQR_line_MHz": 8.27}, "S3": {"Vzz_1e21_V_per_m2": -2.7, "asymmetry": 0.86, "isotope": "33S", "quadrupole_coupling_size_MHz": 4.52, "highest_NQR_line_MHz": 2.53}}}, "ground_state": {"method": "r²SCAN+rVV10", "program": "dft", "energy_above_hull_meV_per_atom": 90, "magnetic_order": "none"}, "notes_on_the_results": {"notes": ["By Löwdin's projections in the DFT code, Ir's d orbitals hold 7.84 electrons, and dxy + dx²−y² − (dxz + dyz)/2 − dz² is +0.01, with z along the axis of Vzz. These counts move charge from anions to cations, so they compare only between sites with like neighbours, and to about 0.03 electron. A positive imbalance makes Vzz more positive, but uneven p orbitals, which aren't counted, often outweigh it.", "The gradient at Ir is less sure than the known error says.", "Where the asymmetry is near 1, Vzz's sign and axis say little."]}, "run_times": {"this_property": ["r²SCAN+rVV10 single point with electric field gradients (10 atoms, 192 k-points): 26 s on 4 vCPUs (Intel Xeon).", "r²SCAN+rVV10 single point (10 atoms, 192 k-points): 27 s on 4 vCPUs (AMD EPYC).", "Together these used 3.5 vCPU-minutes."]}}